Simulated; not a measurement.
{"formula": "Ba3S4I2", "space_group": "C2/c", "property": "point defect", "of": {"defect": "F on I's site"}, "method": {"name": "DD-RSH-CAM supercell at one k-point, with the atoms held where r²SCAN+rVV10 left them after a search in PBEsol, and corrected for its size", "program": "VASP 6.6.1, with our DFT code for the band gap and the permittivities, and pydefect 0.10.1 for the correction"}, "notes": ["Charges from +2 to −2 were calculated, in a supercell of 54 atoms whose images lie 10.1 Å apart. There, at one mean-value k-point, away from Γ, VASP relaxed 18 defect structures with PBEsol, and then, with r²SCAN+rVV10, the best at each charge that the defect held. A relaxation stops, often at its first step in the second functional, once it is predicted to gain under 4 meV more in the first or 8 meV in the second, and that gain is counted. One that runs out of steps may have up to 50 meV left. The size correction (after Kumagai and Oba) uses a static permittivity of 8.4 to 9.7 by axis.", "VASP then ran DD-RSH-CAM on four of the defect's structures and on the perfect cell, with the atoms held. Those are the states that were stable in r²SCAN or might become so, and the hybrid hasn't tested any other charge. The valence-band top is the perfect cell's highest level, moved by r²SCAN's step from its k-point to the true top, and the gap of 4.1 eV is DD-RSH-CAM's by our DFT code. These values leave out spin–orbit coupling, which hardly changes the ground state's gap. DD-RSH-CAM's share of exact exchange falls from 100% at short range to 22% at long range, which is the inverse of the crystal's electronic permittivity, and is half way between at 0.4 Å.", "An electron that might trap itself beside it wasn't sought. Only the nearest neighbours are listed, so longer bonds may be left out.", "The remaining notes are on the crystal's structure and ground state.", "The gap in r²SCAN+rVV10 is typically 20 to 30% too narrow, by our tests."], "caution": "Some of these results are doubtful; see the notes after them.", "values": {"host_band_gap_eV": 4.12, "stable_charges": null, "transition_levels": [{"charges": "+1/0", "above_valence_band_eV": null, "below_conduction_band_eV": null}, {"charges": "0/-2", "above_valence_band_eV": null, "below_conduction_band_eV": null}]}, "structure": {"cell": {"a": 14.568, "b": 10.126, "c": 8.216, "beta": 101.91}, "sites": [["Ba", "4e", 0, 0.1776, 0.25], ["Ba", "8f", 0.1725, 0.4114, 0.7408], ["S", "8f", 0.0335, 0.4078, 0.9959], ["S", "8f", 0.2014, 0.2901, 0.4001], ["I", "8f", 0.1328, 0.0983, 0.9239]], "relaxed_in": "r²SCAN+rVV10", "starting_structure": "a calculated one from the Open Quantum Materials Database"}, "ground_state": {"method": "r²SCAN+rVV10", "program": "our DFT code", "energy_above_hull_meV_per_atom": 0, "magnetic_order": "none"}, "notes_on_the_results": {"notes": ["The study in r²SCAN has these doubts. At a charge of −2, but for the move of the conduction-band bottom to HSE06's, electrons are bound hardly more deeply than in the perfect crystal, if at all, and may lie on the host. So that charge isn't counted. A hole traps itself beside it by 0.50 eV, and in the perfect crystal by 0.36 eV, so the defect hardly binds it, and the energy and levels at a charge of +1 aren't counted. Whether a charge more negative than 0 is stable isn't known, since that turns on an energy that this method can't give. The hybrid ran only on its structures, so a level beside a charge of +1 and −2 isn't settled here either.", "As the Fermi level rises through the gap, the defect's charge seems to go from +1 to 0, then −2. (+1/0) isn't settled, and came out 0.67 eV above the valence-band top and 3.44 eV below the conduction-band bottom. (0/−2) isn't settled, and came out 2.59 eV above the valence-band top and 1.52 eV below the conduction-band bottom. It takes more than one electron at once (negative U), and there the charge −1 lies 0.34 eV higher.", "Counting from the valence-band top, the study from r²SCAN+rVV10's energies, in HSE06's gap of 3.3 eV, has (+1/0) at 0.50 eV; (0/−2) at 1.97 eV. That puts (+1/0) 2.76 eV and (0/−2) 1.28 eV below HSE06's conduction-band bottom. That study's energy at a charge of +1 isn't plain r²SCAN's, whose self-interaction tends to spread a carrier. The trapped hole's energy is taken from its orbital, as calculated in the same structure without that carrier. Not all of that study's levels are settled.", "At a charge of 0, it has 2 Ba at 2.54 Å and 4 S at 3.71 to 4.29 Å, where I had 5 Ba at 3.52 to 3.88 Å and 5 S at 3.55 to 4.30 Å (of which 3 Ba are now 3.95 to 4.95 Å away and 1 S is now 5.12 Å away), and lies 1.3 Å off the site. At a charge of +1, with one unpaired electron and 85% of the atoms' spin on two S, it has 2 Ba at 2.53 to 2.57 Å and 3 S at 3.39 to 3.97 Å, where I had 5 Ba at 3.52 to 3.88 Å and 5 S at 3.55 to 4.30 Å (of which 3 Ba are now 4.05 to 4.84 Å away and 2 S are now 4.42 to 4.81 Å away), and lies 1.1 Å off the site. At a charge of −2, it has 3 Ba at 2.63 to 2.75 Å and 5 S at 3.39 to 4.16 Å, where I had 5 Ba at 3.52 to 3.88 Å and 5 S at 3.55 to 4.30 Å (of which 2 Ba are now 4.51 to 5.29 Å away), and lies 1.4 Å off the site, and 2 S atoms have moved 0.9 to 1.2 Å towards the defect's site.", "At a charge of −2, DD-RSH-CAM leaves a force of 1.1 eV/Å, net of any in the perfect cell, on an atom, so that state might gain up to some tenths of an eV by relaxing. With self-interaction taken out, the study in r²SCAN traps a hole 0.50 eV from the valence-band top, at a charge of +1. Methods can differ by half an eV or more on such a carrier, even on one structure."], "on_the_method": {"known_error": "This sort of defect wasn't checked systematically, but donors' levels deeper than 0.1 eV were 0.4 eV from measured ones on average, and anion vacancies' 0.2 eV."}}, "run_times": {"this_property": ["Our DFT code, r²SCAN DFPT permittivity and Born charges with their ground state (18 atoms, 30 k-points, further k-points of its own for the field's response): 23 s on 16 vCPUs (AMD EPYC).", "Our DFT code, RPA@r²SCAN dielectric matrix at one q-point with its ground state (18 atoms, 1 k-point, 2,474 empty bands, 100 eV screening cutoff): 76 s on 16 vCPUs (AMD EPYC).", "Our DFT code, DD-RSH-CAM single point (18 atoms, 18 k-points): 88 s on 32 vCPUs (AMD EPYC).", "Our DFT code, DD-RSH-CAM's screened stand-in single point with band energies (18 atoms, 18 k-points, bands at 2 k-points): 2.1 min on 32 vCPUs (AMD EPYC).", "Our DFT code, r²SCAN single point (18 atoms, 18 k-points): 14 s on 4 vCPUs (AMD EPYC).", "Our DFT code, r²SCAN single point (18 atoms, 72 k-points): 11 s on 16 vCPUs (AMD EPYC).", "Our DFT code, r²SCAN single point with band energies, 3 runs (18 atoms, 18 k-points): from 10 s (bands at 17 k-points) to 17 s (bands at 68 k-points) on 16 vCPUs (AMD EPYC), summing to 41 s.", "Our DFT code, HSE06 single point with band energies (18 atoms, 18 k-points, bands at 2 k-points): 2.5 min on 32 vCPUs (AMD EPYC).", "Our DFT code, r²SCAN single point with band energies (18 atoms, 36 k-points, bands at 4 k-points): 23 s on 4 vCPUs (AMD EPYC).", "Our DFT code, r²SCAN DFPT Γ-point phonons, permittivity and Born charges with their ground state (18 atoms, 30 k-points, further k-points of its own for the field's response): 71 s on 16 vCPUs (AMD EPYC).", "pydefect, finite-size charge corrections, 42 runs: 2 to 7 s each on 4 vCPUs (AMD EPYC), summing to 2.9 min.", "Its runs, timed or not, include those on the perfect crystal, and the semilocal search for the defect's structures."]}}